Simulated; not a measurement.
{"formula": "CrO2", "space_group": "P4_2/mnm", "property": "the elastic constants, and the bulk, shear and Young's moduli, in a hybrid", "method": {"name": "small strains in a hybrid, starting from the crystal as relaxed in HSEsol", "program": "dft", "run_in": "HSEsol", "in_general": "The crystal is strained slightly along each independent direction, in the hybrid that relaxed it and its own magnetic order. Each cell's atoms are relaxed on a coarse k-mesh, and r²SCAN's change of stress on a fine one corrects for that, except in a magnetic or correlated insulator, or where a strain nearly closes r²SCAN's gap. The moduli are Hill's means at 0 K. The DFT code relaxes the crystal and each strained cell's atoms, and gives the stresses. Our own scripts combine them and fit the constants.", "caveats": ["Those differ slightly, which adds to the error of any difference between the runs, and can by itself fail a check."]}, "caution": "Some of these results are doubtful; see the notes after them.", "structure": {"cell": {"a": 4.336, "c": 2.898}, "sites": [["Cr", "2a", 0, 0, 0], ["O", "4f", 0.2997, 0.2997, 0]], "relaxed_in": "HSEsol", "starting_structure": "a measured one from the Crystallography Open Database"}, "values": {"bulk_modulus_in_GPa": 288, "shear_modulus_in_GPa": 143, "Young's_modulus_in_GPa": 368}, "notes_on_the_results": {"notes": ["The DFT code strained the relaxed crystal in HSEsol. Its largest moment is 1.78 μB. Its stresses are corrected for a coarse k-mesh by runs of r²SCAN. r²SCAN has next to no gap there, so that correction is rough.", "Elastic constants in GPa (atoms relaxed under strains of about 2%, x along a and y in the plane of a and b): C₁₁ = 380, C₁₂ = 259, C₁₃ = 201, C₃₃ = 521, C₄₄ = 153, C₆₆ = 288.", "A polycrystal, by Hill's mean: bulk modulus 288 GPa, shear modulus 143 GPa, Young's modulus 368 GPa, Poisson's ratio 0.29.", "With 490 k-points on the coarse mesh in place of 250, the bulk and shear moduli are 289 and 142 GPa, and single strains' stiffnesses move by up to 2%.", "Held at the hybrid's lattice and not its own, and with its atoms relaxed, r²SCAN gives a bulk modulus of 299 GPa and a shear modulus of 108 GPa."], "on_the_method": {"caveats": ["The DFT code strained the relaxed crystal in HSEsol. Its largest moment is 1.78 μB. Its stresses are corrected for a coarse k-mesh by runs of r²SCAN.", "r²SCAN has next to no gap there, so that correction is rough.", "With 490 k-points on the coarse mesh in place of 250, the bulk and shear moduli are 289 and 142 GPa, and single strains' stiffnesses move by up to 2%."]}}, "run_times": {"this_calculation": ["r²SCAN relaxation in a fixed cell for the elastic constants, 5 runs (6 atoms, 5,888 k-points, spin-polarised): from 55 s to 5.4 min (both of those: 5 steps) on 16 vCPUs, summing to 11 min.", "HSEsol relaxation in a fixed cell for the elastic constants, 5 runs (6 atoms, 250 k-points, spin-polarised): from 70 s (4 steps) to 4.1 min (7 steps) on 16 vCPUs, summing to 12 min.", "r²SCAN single point for the elastic constants, 9 runs (6 atoms, spin-polarised): from 4 s (250 k-points) to 8 s (490 k-points) on 4 vCPUs (AMD EPYC), summing to 56 s.", "r²SCAN single point for the elastic constants, 5 runs (6 atoms, 5,888 k-points, spin-polarised): 11 to 55 s each on 16 vCPUs (AMD EPYC), summing to 2.8 min.", "HSEsol single point for the elastic constants, 4 runs (6 atoms, 490 k-points, spin-polarised): 90 s to 2.8 min each on 16 vCPUs, summing to 8.1 min.", "Together these used 9.1 vCPU-hours."]}}